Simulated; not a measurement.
{"formula": "In3GaSn", "space_group": "P2_1/m", "property": "plasma frequency and Fermi velocity", "method": {"name": "r²SCAN", "program": "The DFT code and BoltzTraP2 26.3.1", "known_error": "In our tests on 28 metals, its plasma frequencies missed the measured ones by 13% in the median and were mostly too high, most of all in the magnets Fe and FeSn, at 1.7 and 2.6 times the measured."}, "notes": ["BoltzTraP2 interpolated the bands from 12821 irreducible k-points. The sums over the Fermi surface are at 300 K, without spin–orbit coupling. The plasma frequency is Drude's, unscreened. All electrons are taken to have one mean free path λ, which isn't calculated. Correlations that make electrons heavier are left out.", "The remaining notes are on the crystal's structure and ground state.", "r²SCAN puts grey tin, the reference for Sn, about 0.1 eV per atom too far below white tin, the metal (against the real difference in Mehl et al., arXiv:2010.07168). So a metal's formation energy can be about 0.1 eV too high for each Sn atom, as our fit to measured intermetallics also finds, with a wide scatter. That changes its energy above the hull only where elemental Sn is a competing phase."], "caution": "The crystal's structure or ground state is in some doubt; see the notes after the results.", "structure": {"cell": {"a": 4.265, "b": 6.572, "c": 9.288, "beta": 102.75}, "sites": [["In", "2e", 0.2176, 0.25, 0.4347], ["In", "4f", 0.3922, -0.0163, 0.7853], ["Ga", "2e", 0.8239, 0.25, 0.6489], ["Sn", "2e", 0.9834, 0.25, 0.9738]], "relaxed_in": "r²SCAN", "starting_structure": "a calculated one from the Alexandria database"}, "values": {"plasma_frequency_eV": 6.93, "rms_fermi_velocity_1e5_m_per_s": 11.1, "resistivity_times_mean_free_path_1e-16_ohm_m2": 12.0, "lowest_plasma_frequency_eV": 5.6, "highest_plasma_frequency_eV": 7.66, "resistivity_times_mean_free_path_along_best_axis_1e-16_ohm_m2": 10.1, "resistivity_times_mean_free_path_along_worst_axis_1e-16_ohm_m2": 17.1}, "ground_state": {"method": "r²SCAN", "program": "dft", "energy_above_hull_meV_per_atom": 87, "magnetic_order": "none"}, "notes_on_the_results": {"notes": ["The plasma frequency is 7.66 eV along b, 7.36 at 3° from a and 5.60 at 3° from the normal to the ab plane, with a root mean square of 6.93. On their own k-mesh, these sums have 0.38 states per eV and atom at the Fermi level.", "The resistivity times λ is 10.1 × 10⁻¹⁶ Ω m² along b, 10.9 at 3° from a and 17.1 at 3° from the normal to the ab plane, with a harmonic mean of 12.0.", "The remaining notes are on the crystal's structure and ground state.", "The crystal's relaxation moved far from the starting structure."]}, "run_times": {"this_property": ["r²SCAN single point with band energies, 18 runs (10 atoms, 162 k-points): from 8 s (bands at 237 k-points) to 72 s (bands at 1,711 k-points) on 16 vCPUs, summing to 12 min.", "BoltzTraP2, band interpolation and Boltzmann transport, 4 runs (10 atoms): from 9 s (8 bands, 93 irreducible k-points) to 35 s (8 bands, 1,711 irreducible k-points) on 4 vCPUs (AMD EPYC), summing to 80 s.", "BoltzTraP2, band interpolation and Boltzmann transport, 2 runs (10 atoms, 9 bands): 71 s (4,769 irreducible k-points) and 9.8 min (12,821 irreducible k-points) on 32 vCPUs.", "Together these used 9.2 vCPU-hours."]}}